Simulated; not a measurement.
{"formula": "Bi12AlO20", "space_group": "I23", "property": "relaxed structure and formation energy", "method": {"name": "r²SCAN", "program": "dft", "known_error": "On oxides and halides in our tests, it missed measured formation enthalpies by 0.07 eV per atom and volumes by 1% on average. Its competing phases and elements may have used any of our builds. Put on one zero, their energies agreed within 0.13 meV per atom in nine of ten, but about one magnetic run in fifty ended in another state."}, "notes": ["A learned potential took the relaxation's first steps, and DFT finished it. No distortion of lower symmetry was looked for, except any that an order of spins or orbitals brings, so the crystal may be unstable against one.", "The values with spin–orbit coupling rest on a further run, with no atom moved. All the others leave it out. In our tests on four compounds of Pb, formation energies lay 0.12 eV per atom below measured enthalpies on average without the coupling, and 0.03 below with it.", "The hull is built from a list of measured and predicted phases of these elements, in the same method. Most of those were relaxed by a learned potential and then loosely by DFT, which in a few left the potential's cell as it was.", "Without spin–orbit coupling, which lowers free atoms of Tl, Pb, Bi and Po, the cohesive energy is too high.", "The states at the Fermi level are averaged over about 0.1 eV.", "A label such as O1 counts that element's sites, in the structure's order.", "The formation energy is relative to rhombohedral Bi, fcc Al and O₂ molecules.", "Our list of phases has no other structure of this formula, so none was compared.", "The relaxed crystal is itself among the listed phases, one from the Materials Project."], "caution": "Some of these results are doubtful; see the notes after them.", "values": {"formation_energy_eV_per_atom": -1.395, "energy_above_hull_meV_per_atom": 31, "cohesive_energy_eV_per_atom": 4.06, "band_gap_eV": 0.0, "states_at_fermi_level_per_eV_per_atom": 0.38, "unenhanced_sommerfeld_coefficient_mJ_per_K2_per_mol_of_atoms": 0.9, "density_g_per_cm3": 9.19, "volume_Å3_per_atom": 15.63, "magnetic_order": "none", "formation_energy_with_spin_orbit_eV_per_atom": -1.238, "band_gap_with_spin_orbit_eV": 0.0, "states_at_fermi_level_with_spin_orbit_per_eV_per_atom": null, "dimensions_of_bonding": 3, "is_polar": false, "nearest_neighbours_Å": {"Al–O": 1.79, "Bi–O": 2.07}, "neighbours": {"Bi": "5 O (3 at 2.07 to 2.25 and 2 at 2.55 to 2.61 Å) [2 more O at 3.11 to 3.12 Å]", "Al": "4 O at 1.79 Å [AlO₄ tetrahedron]", "O1": "3 Bi at 2.22 Å", "O2": "1 Al at 1.79 Å and 3 Bi at 2.55 Å", "O3": "3 Bi (1 at 2.07, 1 at 2.25 and 1 at 2.61 Å, the nearest two 120° apart)"}, "shortest_distances_of_other_pairs_Å": {"Bi–Bi": 3.54, "Bi–Al": 3.65}, "lowest_mixture_of_other_formulas": [{"formula": "Bi2O3", "space_group": "P2_1/c", "share_of_atoms": 0.72, "formation_energy_eV_per_atom": -1.284, "structure_is_from": "the Materials Project"}, {"formula": "Bi4O7", "space_group": "P-1", "share_of_atoms": 0.167, "formation_energy_eV_per_atom": -1.197, "structure_is_from": "the Materials Project"}, {"formula": "Bi2Al4O9", "space_group": "Pbam", "share_of_atoms": 0.114, "formation_energy_eV_per_atom": -2.661, "structure_is_from": "the Materials Project"}], "energy_above_that_mixture_meV_per_atom": 31}, "structure": {"cell": {"a": 10.104}, "sites": [["Bi", "24f", 0.0106, 0.1747, 0.3156], ["Al", "2a", 0, 0, 0], ["O", "8c", 0.1914, 0.1914, 0.1914], ["O", "8c", 0.398, 0.398, 0.398], ["O", "24f", 0.0161, 0.3664, 0.7518]], "relaxed_in": "r²SCAN", "before_relaxation": {"source": "a calculated one from the Materials Project", "space_group": "I23", "cell": {"a": 10.194}, "sites": [["Bi", "24f", 0.011, 0.1756, 0.3161], ["Al", "2a", 0, 0, 0], ["O", "8c", 0.1942, 0.1942, 0.1942], ["O", "8c", 0.3979, 0.3979, 0.3979], ["O", "24f", 0.0133, 0.3685, 0.7553]]}}, "notes_on_the_results": {"notes": ["Through its 5 O, Bi shares an edge with 1 Bi, and corners with 8 Bi (Bi–O–Bi 105 to 120°) and 1 Al. Through its 4 O, Al shares corners with 12 Bi.", "No moments survive from a start with parallel spins.", "Its Fermi level lies about 0.1 eV below a gap of about 2.8 eV, with 1 hole between them for every 33 atoms. A functional without exact exchange, or a high symmetry, can spread out a carrier that the real crystal traps.", "No value is given for the states at the Fermi level with spin–orbit coupling, since the states vary too steeply with energy there for an average to describe them."]}, "run_times": {"relaxation_and_ground_state": ["The learned potential PET-MAD, first guess at the structure, which DFT may not use (33 atoms): 12 s on 4 vCPUs (AMD EPYC).", "r²SCAN single point, 5 runs (33 atoms): from 26 s (3×3×3 k-mesh, spin-polarised) to 4.2 min (6×6×6 k-mesh, spin-polarised) on 4 vCPUs, summing to 6.5 min.", "r²SCAN relaxation (33 atoms, 5×5×5 k-mesh, 5 steps): 77 s on 4 vCPUs (Intel Xeon 6975P-C).", "r²SCAN single point with band energies (33 atoms, 5×5×5 k-mesh, bands at 35 k-points): 62 s on 4 vCPUs (Intel Xeon 6975P-C).", "r²SCAN single point with density of states (33 atoms, 32 k-points, 256-point k-mesh for the density of states): 34 s on 4 vCPUs (Intel Xeon 6975P-C).", "r²SCAN+SOC single point with density of states (33 atoms, 32 k-points, 256-point k-mesh for the density of states): 5 s on one H100 GPU.", "Together these used 38 vCPU-minutes and 5 s of an H100."]}}